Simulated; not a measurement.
{"formula": "CrCl3", "space_group": "C2/m", "property": "the gap and the moments in a hybrid functional", "method": {"name": "a hybrid functional, starting from the crystal as relaxed in r²SCAN+U+rVV10 (U = 1 eV on Cr)", "program": "dft", "settings": {"hybrid": "r2SCAN0"}, "run_in": "r²SCAN0", "as_run": ["The DFT code calculated the crystal as relaxed in r²SCAN+U+rVV10, with no atom moved and in its magnetic order, in r²SCAN0, which has 25% exact exchange at every range, with the rest of exchange and correlation from r²SCAN."], "in_general": "Bands and any moments are made self-consistent in the hybrid from the ground state's magnetic order, with atoms held and without spin–orbit coupling. The less a crystal screens, the more exact exchange it needs. In our tests against 125 nonmagnetic solids' measured gaps, HSE06 was mostly nearer where PBE0 gave under 5 eV, which averaged 0.5 too wide. PBE0 was nearer above. Beyond 6.5 eV both fell short. The DFT code gives the levels and the moments, and our own scripts find the band edges among them.", "caveats": ["An early structure has it in P3₂12. This is the accepted one at room temperature, in C2/m."]}, "structure": {"cell": {"a": 5.976, "b": 10.345, "c": 6.086, "beta": 108.55}, "sites": [["Cr", "4g", 0, 0.1666, 0], ["Cl", "4i", 0.2211, 0, 0.2331], ["Cl", "8j", 0.251, 0.3236, 0.2307]], "relaxed_in": "r²SCAN+U+rVV10 (U = 1 eV on Cr)", "starting_structure": "a calculated one from the Materials Project"}, "values": {"band_gap_by_r²SCAN0_in_eV": 5.09}, "notes_on_the_results": {"notes": ["The DFT code calculated the crystal as relaxed in r²SCAN+U+rVV10, with no atom moved and in its magnetic order, in r²SCAN0, which has 25% exact exchange at every range, with the rest of exchange and correlation from r²SCAN.", "Band gap (r²SCAN0): 5.09 eV, indirect, from a point near k = (0.33, 1, −0.33) to a point near k = (0.14, 1, 0.36). Both edges belong to the majority spin. The least direct gap within one spin is 5.14 eV, at the zone-boundary point k = (0, 1, 0). r²SCAN+U+rVV10's own gap is 2.58 eV, from the zone-boundary point k = (0, 1, 0) to a point near k = (0.14, 1, 0.36), and its least direct gap within one spin is 2.66 eV. Here k is in the reciprocal axes of the conventional cell.", "Moments in r²SCAN0: Cr 2.78 (2.74 before) μB, with a net moment of 3.00 μB per formula unit."]}, "run_times": {"this_calculation": ["r²SCAN0 single point with band energies (8 atoms, 36 k-points, bands at 7 k-points, spin-polarised): 40 s on 16 vCPUs (AMD EPYC)."]}}